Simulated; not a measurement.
{"formula": "In2Se3", "space_group": "Cc", "property": "point defect", "of": {"defect": "Zn on In's site", "site": ["In", "4a", 0.0281, 0.2558, 0.5036]}, "method": {"name": "HSE06 supercell at one k-point, with the atoms held where r²SCAN+rVV10 left them after a search in PBEsol, and corrected for its size", "program": "VASP 6.6.1, with our DFT code for the band gap and the permittivities, and pydefect 0.10.1 for the correction", "known_error": "Only two deep acceptors' levels were checked, which were 0.06 and 0.13 eV deeper than measured; it binds localised holes less deeply than our study in r²SCAN, by up to 2 eV in the widest gaps."}, "notes": ["Only the nearest neighbours are listed, so longer bonds may be left out."], "caution": "Some of these results are doubtful; see the notes after them.", "values": {"host_band_gap_eV": 1.48, "stable_charges": [0, -1], "further_charges_may_be_stable": true, "transition_levels": [{"charges": "0/-1", "above_valence_band_eV": 0.18, "below_conduction_band_eV": 1.3}]}, "structure": {"cell": {"a": 7.093, "b": 12.275, "c": 7.077, "beta": 109.23}, "sites": [["In", "4a", 0, 0.0847, 0], ["In", "4a", 0.0281, 0.2558, 0.5036], ["Se", "4a", 0.1249, 0.4243, 0.3517], ["Se", "4a", 0.138, 0.2669, 0.8956], ["Se", "4a", 0.1781, 0.0801, 0.3912]], "relaxed_in": "r²SCAN+rVV10", "starting_structure": "a calculated one from the Alexandria database"}, "ground_state": {"method": "r²SCAN+rVV10", "program": "our DFT code", "energy_above_hull_meV_per_atom": 9, "magnetic_order": "none"}, "repeats": [{"of": "the study of a defect in HSE06", "report": ["Our DFT code repeated one HSE06 run for each charge that counts, on the structure that was picked from VASP's runs, with its own PAW files. Counting from the valence-band top, it has (0/−1) at 0.18 eV (0.18 eV). VASP's values are in brackets. The gap, the step from the supercell's k-point to the true valence-band top and the permittivity weren't repeated. Our DFT code's orbitals weren't examined, so VASP's runs decide which states count.", "VASP finds no donor level, and the states that our DFT code repeated give none."], "run_times": {"this_calculation": ["Our DFT code, HSE06 single point, 3 runs (50 atoms, 1 k-point): from 50 s (charged cell) to 4.4 min (spin-polarised) on 16 vCPUs, summing to 7.2 min.", "pydefect, finite-size charge corrections: 2 s on 4 vCPUs (Intel Xeon).", "Our DFT code, r²SCAN+rVV10 single point with band energies (10 atoms, 4×4×4 k-mesh, bands at 26 k-points): 40 s on 4 vCPUs (Intel Xeon).", "Together these used 2.0 vCPU-hours."]}}], "notes_on_the_results": {"notes": ["Charges from +1 to −1 were calculated, in a supercell of 50 atoms whose images lie 11.6 Å apart. There, at one mean-value k-point, away from Γ, VASP relaxed nine defect structures with PBEsol, and then, with r²SCAN+rVV10, the best at each charge that the defect held. A relaxation stops, often at its first step in the second functional, once it is predicted to gain under 4 meV more in the first or 8 meV in the second, and that gain is counted. One that runs out of steps may have up to 50 meV left. The size correction (after Kumagai and Oba) uses a static permittivity of 9.7 to 13.5 by axis. Of two sites it is on the one that is lowest at a charge of −1, by 0.01 eV in PBEsol. Its other charges were started only there, and on another site its levels may differ.", "VASP then ran HSE06 on three of the defect's structures and on the perfect cell, with the atoms held. Those are the states that were stable in r²SCAN or might become so, and the hybrid hasn't tested any other charge. The valence-band top is the perfect cell's highest level, moved by r²SCAN's step from its k-point to the true top, and the gap of 1.5 eV is HSE06's by our DFT code.", "As the Fermi level rises through the gap, the defect's charge goes from 0 to −1. (0/−1) lies 0.18 eV above the valence-band top and 1.30 eV below the conduction-band bottom. No positive state was found to be stable in the gap (but no starting structure put a second hole into the first one's distortion).", "Counting from the valence-band top, the study from r²SCAN+rVV10's energies, in the same gap, has (0/−1) at 0.23 eV. That study's energy at a charge of 0 isn't plain r²SCAN's, whose self-interaction tends to spread a carrier. The trapped hole's energy is taken from its orbital, as calculated in the same structure without that carrier.", "At a charge of −1, it has 4 Se at 2.36 to 2.49 Å, where In had 4 Se at 2.53 to 2.64 Å. At a charge of 0, with one unpaired electron and 61% of the atoms' spin on one Se, it has 4 Se at 2.40 to 2.49 Å, where In had 4 Se at 2.53 to 2.64 Å.", "The remaining notes are on the crystal's structure and ground state.", "The crystal lies 9 meV per atom above another structure of this formula, one built by analogy with a form of In₂S₃, in space group I4_1/amd.", "At its size, the gap in r²SCAN+rVV10 is typically 20 to 40% too narrow, by our tests, and can be under half the real one."]}, "run_times": {"this_property": ["Our DFT code, r²SCAN single point, 2 runs (10 atoms): 14 s (36 k-points) and 36 s (135 k-points) on 4 vCPUs (AMD EPYC).", "Our DFT code, r²SCAN single point with band energies, 2 runs (10 atoms, 36 k-points): 15 s (bands at 5 k-points) and 38 s (bands at 64 k-points) on 4 vCPUs (AMD EPYC).", "Our DFT code, HSE06 single point (10 atoms, 4×4×4 k-mesh): 2.8 min on 16 vCPUs (AMD EPYC).", "Our DFT code, r²SCAN single point with band energies (10 atoms, 4×4×4 k-mesh, bands at 4 k-points): 24 s on 4 vCPUs (AMD EPYC).", "Our DFT code, r²SCAN DFPT Γ-point phonons, permittivity and Born charges with their ground state (10 atoms, 100 k-points, further k-points of its own for the field's response): 2.2 min on 16 vCPUs (AMD EPYC).", "pydefect, finite-size charge corrections, 15 runs: 1 to 3 s each on 4 vCPUs, summing to 28 s.", "Its runs, timed or not, include those on the perfect crystal, and the semilocal search for the defect's structures."]}}